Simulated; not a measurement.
{"formula": "Li2VF6", "space_group": "P4_2/mnm", "property": "orbital make-up of the electronic states", "method": {"name": "r²SCAN+U (U = 1 eV on V), with Löwdin's projections of the states", "program": "our DFT code", "known_error": "In our tests on eleven compounds of Cr to Ni, VASP's U, which acts on other orbitals than our DFT code's, gave the d states 1 to 9 points more of the valence edge, in one made the lowest empty state another band's, and moved the d states' centre up by up to 0.4 eV and the anion's p down by up to 0.6 in the five where those were compared, while another choice of orbitals often changes a share by 10 to 60% of itself."}, "notes": ["Our DFT code projects the states on free atoms' orbitals, made orthogonal by Löwdin's method, and our own script averages over energy, so counts and shares are approximate.", "A shell's centre is the mean energy of the middle 80% of its filled states, over all its element's atoms, and its marks are the means around their 10% and 90% points. Its count includes its share of the bonds, so a formally empty shell has one too.", "What a shell has below the lowest energy that is counted, as in the 2s bands of N, O and F, is left out, so its count can be short.", "Energies are from the valence-band top, and states are counted down to −12 eV. A shell may have gaps between its marks, so its centre is a mean and needn't be a level. Weight in a distant band can pull a mark far out, and the centre too.", "The U lowers the filled states of the shell that it acts on and raises the empty ones, so these figures depend on its size.", "The shares of the highest filled and the lowest empty state are means over any states that are degenerate with them. Those within 0.3 eV can differ, since a flatter band nearby can outweigh that state.", "The rest of the states lies in shells that aren't named, such as most elements' outer s, or in no orbital, as between the atoms. Most metals' empty p shells aren't projected on, so their neighbours' counts and shares take in part of that weight.", "The remaining notes are on the crystal's structure and ground state.", "In our tests on five chlorides and bromides, the gap in r²SCAN with a U was up to 1.5 eV too narrow. We have tested no fluoride, whose gap may be several eV too narrow.", "r²SCAN+U can choose the wrong magnetic order, or give one to a crystal that really has none.", "A U can give moments to a compound with one d electron that really has none, as it does the metal SrVO₃, and VO₂, whose ions really pair."], "caution": "The crystal's structure or ground state is in some doubt; see the notes after the results.", "structure": {"cell": {"a": 4.566, "c": 8.921}, "sites": [["Li", "4e", 0, 0, 0.3321], ["V", "2a", 0, 0, 0], ["F", "4f", 0.2809, 0.2809, 0], ["F", "8j", 0.305, 0.305, 0.3453]], "relaxed_in": "r²SCAN+U (U = 1 eV on V)", "starting_structure": "a calculated one from the Materials Project"}, "values": {"filled_shells": {"V 3d": {"electrons_per_atom": 2.7, "centre_eV": -4.01, "lower_mark_eV": -6.0, "upper_mark_eV": 0.0}, "F 2p": {"electrons_per_atom": 5.6, "centre_eV": -3.97, "lower_mark_eV": -5.6, "upper_mark_eV": -2.7}}, "shares_within_0.3_eV_of_the_valence_band_top_percent": {"V 3d": 72, "F 2p": 26, "the rest": 2}, "shares_within_0.3_eV_of_the_conduction_band_bottom_percent": {"V 3d": 79, "F 2p": 19, "the rest": 2}, "shares_of_the_highest_filled_state_percent": {"V 3d": 71, "F 2p": 27, "the rest": 2}, "shares_of_the_lowest_empty_state_percent": {"V 3d": 80, "F 2p": 17, "the rest": 3}, "other_spins_edge_below_the_valence_band_top_eV": 2.32, "other_spins_edge_above_the_conduction_band_bottom_eV": 0.79, "top_and_bottom_have_opposite_spins": false}, "ground_state": {"method": "r²SCAN+U", "program": "our DFT code", "energy_above_hull_meV_per_atom": 0, "magnetic_order": "ferromagnetic", "kind_of_order_is_decided_in_this_method": false}, "notes_on_the_results": {"notes": ["The remaining notes are on the crystal's structure and ground state.", "The magnetic order is undecided, since the lowest states are too close to rank with confidence.", "The electrons with a U may settle in several states, and this is the lowest that a search found in this cell."]}, "run_times": {"this_property": ["Our DFT code, r²SCAN+U single point with density of states (18 atoms, 108 k-points, 1,008-point k-mesh for the density of states, spin-polarised): 22 s on 16 vCPUs (AMD EPYC)."]}}